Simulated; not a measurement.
{"formula": "BaTeSe", "space_group": "C2", "property": "electric field gradients and quadrupole couplings", "method": {"name": "r²SCAN+rVV10", "program": "dft", "known_error": "In our tests on 74 crystals, 83 quadrupole couplings of various elements lay typically 10% from the measured ones, and within 25% four times in five, though small ones can be far off."}, "notes": ["The gradients are for atoms at rest. Vzz is the tensor's principal value of largest size. A coupling is the size of eQVzz/h, for the isotope's tabulated quadrupole moment Q (Stone, IAEA, INDC(NDS)-0833, 2021). A site's number counts its element's sites in the structure's order.", "Spin–orbit coupling is left out, which can move the gradients at and beside Te. In our tests it moved some heavy elements' by next to nothing, and Bi's in Bi₂Se₃ by over half.", "The remaining notes are on the crystal's structure and ground state.", "Without spin–orbit coupling, a narrow gap in r²SCAN+rVV10 of a compound of Sb, Te, Hg or Tl can be too wide as well as too narrow."], "caution": "Some of these results are doubtful; see the notes after them.", "values": {"sites": {"Ba1": {"Vzz_1e21_V_per_m2": -1.63, "asymmetry": 0.88, "Vzz_axis": "at 31° to its shortest bond (to Se)", "isotope": "137Ba", "quadrupole_coupling_size_MHz": 9.29, "highest_NQR_line_MHz": 5.2}, "Ba2": {"Vzz_1e21_V_per_m2": -3.88, "asymmetry": 0.81, "Vzz_axis": "at 26° to its shortest bond (to Te)", "isotope": "137Ba", "quadrupole_coupling_size_MHz": 22.1, "highest_NQR_line_MHz": 12.2}, "Te": {"Vzz_1e21_V_per_m2": 88.5, "asymmetry": 0.09}, "Se": {"Vzz_1e21_V_per_m2": 50.2, "asymmetry": 0.15}}}, "structure": {"cell": {"a": 10.221, "b": 5.097, "c": 9.586, "beta": 117.81}, "sites": [["Ba", "2a", 0, 0, 0], ["Ba", "2b", 0, 0.2473, 0.5], ["Te", "4c", 0.1576, 0.4973, 0.279], ["Se", "4c", 0.1509, 0.7379, 0.7793]], "relaxed_in": "r²SCAN+rVV10", "starting_structure": "a calculated one from the Alexandria database"}, "ground_state": {"method": "r²SCAN+rVV10", "program": "dft", "energy_above_hull_meV_per_atom": 101, "magnetic_order": "none"}, "notes_on_the_results": {"notes": ["Where the asymmetry is near 1, Vzz's sign and axis say little."]}, "run_times": {"this_property": ["r²SCAN+rVV10 single point with electric field gradients (6 atoms, 192 k-points): 27 s on 4 vCPUs (AMD EPYC)."]}}